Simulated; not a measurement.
{"formula": "Y2AgGa2", "space_group": "P4/mbm", "property": "electric field gradients and quadrupole couplings", "method": {"name": "r²SCAN", "program": "dft", "known_error": "In our tests on 74 crystals, 83 quadrupole couplings of various elements lay typically 10% from the measured ones, and within 25% four times in five, though small ones can be far off."}, "notes": ["The gradients are for atoms at rest. Vzz is the tensor's principal value of largest size. A coupling is the size of eQVzz/h, for the isotope's tabulated quadrupole moment Q (Stone, IAEA, INDC(NDS)-0833, 2021)."], "caution": "Some of these results are doubtful; see the notes after them.", "structure": {"cell": {"a": 7.051, "c": 4.417}, "sites": [["Y", "4g", 0.1705, 0.6705, 0], ["Ag", "2b", 0, 0, 0.5], ["Ga", "4h", 0.3688, 0.8688, 0.5]], "relaxed_in": "r²SCAN", "starting_structure": "a calculated one from the Alexandria database"}, "values": {"sites": {"Y": {"Vzz_1e21_V_per_m2": -6.1, "asymmetry": 0.42}, "Ag": {"Vzz_1e21_V_per_m2": 3.13, "asymmetry": 0.0}, "Ga": {"Vzz_1e21_V_per_m2": -8.68, "asymmetry": 0.33, "Vzz_axis": "along c", "isotope": "69Ga", "quadrupole_coupling_size_MHz": 35.9, "highest_NQR_line_MHz": 18.3}}}, "ground_state": {"method": "r²SCAN", "program": "dft", "energy_above_hull_meV_per_atom": 44, "magnetic_order": "none"}, "notes_on_the_results": {"notes": ["By Löwdin's projections, Ga's p orbital along the axis of Vzz holds 1.00 electrons, and the two across it 0.80 each on average. These counts move charge from anions to cations, so they compare only between sites with like neighbours, and to about 0.03 electron. In our tests such counts followed large changes of a gradient, but not always those of about 10%.", "At Y and Ag, a coarser mesh of k-points may change the gradient by up to a quarter, or by 0.04 × 10²¹ V/m² where it is small.", "The remaining notes are on the crystal's structure and ground state.", "Another structure of this formula, one from Alexandria in space group C2/m, lies 20 meV per atom below the crystal."]}, "run_times": {"this_property": ["r²SCAN single point with electric field gradients, 2 runs (10 atoms): 20 s (882 k-points) and 27 s (1,944 k-points) on 16 vCPUs (Intel Xeon).", "r²SCAN single point (10 atoms, 400 k-points): 27 s on 4 vCPUs (AMD EPYC).", "Together these used 14 vCPU-minutes."]}}